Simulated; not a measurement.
{"material": "amorphous SiO₂/largely crystalline HfO₂ with an oxide layer of 75% Ge and 25% In", "family": "dipole layers between amorphous silica and largely crystalline hafnia", "design": {"dopant": "In", "codopant": "Ge", "share": 75}, "added_cations_1e14_per_cm2": {"Ge": 5.44, "In": 1.81}, "method": "Learned potentials made this structure. NEP89 quenched the two films, and PET-MAD relaxed them, and then, with every mass set to 25 u, melted the middle of the stack at 5000 K, held it at 3200 K for 4.5 ps, cooled it to 1400 K in 9 ps and then to 100 K, and relaxed it. r²SCAN at 500 eV (PAW, Γ point, dipole correction) then relaxed it for up to 12 steps, towards 0.12 eV/Å. Atoms tagged 0 stayed where the potentials put them, and those tagged 2 moved as one body. The undoped stacks' and crystalline oxides' values were calculated beforehand in the DFT code, with the same PAW files. A threshold shift is the vacuum step of a blank, which is the same stack with a layer of HfO₂, less this stack's.", "check_against_measurements": "This method missed its check: for six elements, differences between mean shifts were 0.32 V off, where 0.25 was allowed and predicting no change gives 0.44. That supports a large change's direction, and not its size. The other quantities are unchecked. No measured shift was compared for Ge. No measured shift was compared for In.", "limits": "There is no silicon channel, gate metal or fixed charge, and the layer was put at the interface by hand. The potentials have no explicit long-range electrostatics. PET-MAD's energies favour large dipoles more than r²SCAN's do, so it probably exaggerates differences between layers. The slab's free faces can set its gap. The melt's height is fixed by an assumed volume for each oxide, which the added thickness mostly repeats.", "note": "This is one small glass. Its step scatters from glass to glass by 0.6 to 1.2 V, depending on the layer, so only the mean of many is a prediction. A state's shares are as the DFT code divides it among the atoms, and another division would give other shares.", "zero_of_the_shifts": "The blank only adds HfO₂ to HfO₂, which should shift nothing, yet its vacuum step lies 0.26 ± 0.05 V from that of the stack with no layer, for an unknown cause. So the zero of these shifts is unsure by about that much, and those from the blank were mostly more negative than the measured ones. This layer's mean shift is negative from the blank and positive from the stack with no layer, so the calculation doesn't show which way it moves a threshold.", "threshold_shift_of_all_cells_V": {"mean": -0.107, "standard_error": 0.071, "cells": 124, "mean_from_the_stack_with_no_layer": 0.168}, "r2SCAN": {"vacuum_step_hafnia_less_silica_eV": -1.784, "slab_gap_eV": 3.823, "highest_filled_state_shares": {"O": 0.95, "Si": 0.0, "Hf": 0.04, "Ge": 0.0, "In": 0.0}, "lowest_empty_state_shares": {"O": 0.56, "Si": 0.0, "Hf": 0.15, "Ge": 0.15, "In": 0.14}, "threshold_shift_V": 0.757, "largest_force_left_eV_per_angstrom": 0.237, "dopants": {"Ge": {"effective_coordination_number": 4.12, "oxygen_bond_angstrom": 1.785, "share_of_its_oxygens_on_Si": 0.05, "share_of_its_oxygens_on_Hf": 0.77}, "In": {"effective_coordination_number": 5.26, "oxygen_bond_angstrom": 2.183, "share_of_its_oxygens_on_Si": 0.0, "share_of_its_oxygens_on_Hf": 0.83}}, "Si_O_Si_bridges": 45, "oxygens_on_one_Si": 6, "O_O_bonds": 0}, "structure_from_the_learned_potentials": {"cell_angstrom": [10.5, 10.5, 29.0], "elements": "O Si O Si O O O O O O Si O Si O O O O Si O Si O O O Si O O Si O O O O Si Si Si O O Si O Si O O O O O O O Si Si Si O Si O Si Si O Si O O O O Si O Si Si O O O O O O Si O O Hf O O O O O O O Hf O O Hf O O Hf Hf Hf Hf O O O O O Hf O O O O O Hf O Hf Hf Hf O Hf O Hf Hf O O O Hf O Hf Hf O O O O Hf O O O O O O Hf O O Hf O O Hf O O Hf Hf O O O O O O O Ge O Ge O Ge Ge In O O O O Ge Ge In O O O O O", "tags": "10001100010110110101101110011001111100011100111000100111100001000000010011211212221112221112221121211221212112211211211221221222211222112112221111111111111111111111111", "positions_angstrom": [[1.015, 3.92, 9.348], [8.499, 0.38, 6.407], [6.005, 5.307, 7.999], [9.253, 5.872, 6.942], [6.938, 2.318, 12.046], [6.898, 3.926, 10.053], [2.183, 1.842, 8.188], [8.112, 10.235, 7.85], [0.698, 2.908, 6.267], [6.399, 9.07, 9.456], [9.8, 2.844, 7.114], [7.318, 7.04, 10.581], [1.016, 2.298, 9.19], [5.594, 0.103, 7.38], [2.97, 3.775, 11.907], [9.196, 1.373, 11.478], [1.512, 9.627, 7.856], [7.484, 8.704, 10.637], [10.091, 1.973, 8.451], [8.796, 6.926, 9.797], [4.379, 4.218, 9.755], [7.318, 10.379, 5.395], [6.943, 1.08, 9.693], [4.092, 4.756, 11.267], [7.403, 9.99, 11.66], [7.854, 5.862, 6.109], [1.434, 7.113, 6.092], [0.071, 9.185, 14.224], [2.695, 8.202, 9.842], [1.994, 0.681, 5.827], [9.397, 4.352, 7.48], [0.618, 7.799, 13.533], [0.104, 2.095, 11.81], [0.341, 4.802, 10.53], [6.545, 6.959, 15.954], [1.678, 8.059, 12.28], [5.011, 2.874, 6.192], [5.503, 6.865, 5.892], [4.252, 7.87, 5.899], [9.091, 8.504, 10.219], [1.344, 6.019, 10.744], [1.111, 1.586, 10.623], [9.069, 6.907, 8.205], [4.816, 9.271, 5.184], [9.438, 5.539, 10.267], [3.729, 6.339, 11.415], [6.897, 3.938, 11.713], [2.5, 8.381, 8.248], [2.096, 2.129, 6.583], [8.59, 2.023, 6.384], [2.367, 7.202, 11.092], [5.71, 4.23, 5.611], [5.738, 3.947, 8.875], [8.479, 6.157, 13.435], [7.984, 4.842, 12.532], [7.613, 1.072, 11.206], [0.008, 3.733, 11.71], [1.685, 7.072, 7.712], [0.053, 6.23, 5.974], [9.991, 10.393, 6.101], [1.025, 9.971, 6.326], [7.237, 7.253, 13.354], [6.66, 10.376, 8.562], [6.28, 5.552, 6.398], [3.852, 8.416, 7.366], [5.303, 1.534, 5.31], [3.381, 3.003, 6.158], [5.571, 2.79, 7.736], [1.128, 8.597, 5.498], [0.876, 1.877, 13.213], [5.718, 0.02, 5.757], [2.946, 6.941, 5.407], [2.768, 3.575, 18.705], [10.164, 3.007, 17.367], [6.372, 9.188, 21.997], [5.918, 2.531, 17.796], [0.922, 5.146, 20.133], [6.369, 3.941, 21.998], [8.812, 5.752, 14.959], [8.122, 3.615, 23.809], [8.121, 8.866, 23.81], [4.619, 5.055, 22.291], [3.54, 10.025, 15.33], [4.772, 10.482, 20.248], [10.092, 9.904, 16.036], [9.87, 9.189, 21.993], [1.128, 1.172, 23.756], [8.12, 10.304, 22.283], [7.776, 9.099, 18.264], [4.711, 3.992, 18.587], [2.555, 2.879, 13.564], [9.873, 1.214, 21.802], [4.622, 1.172, 23.756], [2.868, 3.942, 21.998], [10.046, 1.309, 16.339], [1.138, 10.399, 20.08], [4.622, 10.302, 22.284], [2.217, 6.267, 17.245], [1.118, 3.612, 23.816], [4.111, 4.448, 16.681], [4.27, 8.072, 17.119], [6.371, 6.465, 21.807], [2.87, 7.718, 23.388], [0.297, 7.472, 19.311], [2.87, 2.466, 23.383], [7.92, 5.584, 16.716], [9.871, 2.468, 23.384], [2.7, 8.418, 19.262], [2.855, 8.208, 15.818], [1.116, 8.866, 23.81], [1.12, 5.053, 22.291], [9.705, 0.938, 19.748], [2.863, 4.618, 14.582], [2.873, 1.219, 21.796], [9.825, 9.84, 18.386], [2.718, 1.761, 19.605], [4.616, 3.613, 23.812], [4.418, 9.457, 18.528], [6.366, 1.31, 19.569], [9.874, 3.938, 21.997], [8.113, 1.176, 23.754], [8.319, 5.436, 20.204], [1.127, 6.425, 23.76], [1.119, 10.305, 22.283], [9.714, 5.055, 17.919], [2.875, 6.468, 21.804], [2.869, 9.193, 22.001], [9.87, 6.464, 21.806], [8.122, 6.424, 23.762], [6.306, 1.31, 15.375], [6.564, 6.414, 19.643], [6.369, 1.215, 21.798], [4.622, 8.862, 23.81], [6.371, 7.716, 23.388], [8.292, 9.255, 16.353], [7.956, 10.288, 20.122], [9.871, 7.721, 23.386], [6.048, 8.23, 19.236], [4.593, 5.547, 19.979], [6.368, 2.467, 23.381], [8.122, 5.054, 22.289], [4.621, 6.422, 23.766], [8.285, 2.156, 19.168], [4.716, 2.52, 19.977], [1.277, 9.077, 17.007], [4.443, 7.317, 14.414], [6.237, 10.449, 18.035], [6.386, 5.162, 18.099], [1.032, 9.023, 18.829], [3.209, 0.566, 18.191], [9.913, 5.922, 19.498], [8.29, 3.39, 16.63], [4.916, 0.41, 14.721], [2.384, 4.76, 16.386], [2.526, 6.351, 19.484], [4.075, 1.702, 13.856], [8.15, 7.103, 18.285], [5.439, 4.545, 12.202], [1.167, 3.559, 16.2], [6.694, 2.75, 16.236], [6.149, 7.951, 14.562], [4.867, 5.367, 14.904], [6.474, 4.254, 15.337], [5.984, 9.626, 14.118], [9.867, 6.887, 12.926], [1.531, 7.134, 14.696], [0.59, 2.205, 18.991]]}, "structure_after_r2SCAN": {"cell_angstrom": [10.5, 10.5, 29.0], "elements": "O Si O Si O O O O O O Si O Si O O O O Si O Si O O O Si O O Si O O O O Si Si Si O O Si O Si O O O O O O O Si Si Si O Si O Si Si O Si O O O O Si O Si Si O O O O O O Si O O Hf O O O O O O O Hf O O Hf O O Hf Hf Hf Hf O O O O O Hf O O O O O Hf O Hf Hf Hf O Hf O Hf Hf O O O Hf O Hf Hf O O O O Hf O O O O O O Hf O O Hf O O Hf O O Hf Hf O O O O O O O Ge O Ge O Ge Ge In O O O O Ge Ge In O O O O O", "tags": "10001100010110110101101110011001111100011100111000100111100001000000010011211212221112221112221121211221212112211211211221221222211222112112221111111111111111111111111", "positions_angstrom": [[1.025, 3.858, 9.355], [8.499, 0.38, 6.407], [6.005, 5.307, 7.999], [9.253, 5.872, 6.942], [6.775, 2.101, 12.05], [6.886, 3.78, 10.03], [2.183, 1.842, 8.188], [8.112, 10.235, 7.85], [0.698, 2.908, 6.267], [6.412, 9.018, 9.389], [9.8, 2.844, 7.114], [7.249, 6.947, 10.524], [1.011, 2.248, 9.187], [5.594, 0.103, 7.38], [2.962, 3.629, 11.903], [9.109, 1.262, 11.465], [1.512, 9.627, 7.856], [7.443, 8.603, 10.592], [10.091, 1.973, 8.451], [8.754, 6.826, 9.793], [4.358, 4.182, 9.721], [7.318, 10.379, 5.395], [6.901, 1.014, 9.715], [4.06, 4.64, 11.258], [7.317, 9.842, 11.663], [7.854, 5.862, 6.109], [1.434, 7.113, 6.092], [0.009, 8.603, 14.276], [2.662, 8.156, 9.85], [1.994, 0.681, 5.827], [9.397, 4.352, 7.48], [0.538, 7.31, 13.437], [0.026, 1.968, 11.77], [0.277, 4.702, 10.513], [6.303, 6.231, 15.978], [1.596, 7.842, 12.285], [5.011, 2.874, 6.192], [5.503, 6.865, 5.892], [4.252, 7.87, 5.899], [9.067, 8.387, 10.277], [1.251, 5.95, 10.679], [1.057, 1.48, 10.59], [9.069, 6.907, 8.205], [4.816, 9.271, 5.184], [9.358, 5.408, 10.223], [3.66, 6.215, 11.368], [6.8, 3.702, 11.677], [2.5, 8.381, 8.248], [2.096, 2.129, 6.583], [8.59, 2.023, 6.384], [2.32, 7.083, 11.038], [5.71, 4.23, 5.611], [5.738, 3.947, 8.875], [8.432, 5.667, 13.459], [7.981, 4.435, 12.492], [7.535, 0.921, 11.225], [-0.03, 3.607, 11.678], [1.685, 7.072, 7.712], [0.053, 6.23, 5.974], [9.991, 10.393, 6.101], [1.025, 9.971, 6.326], [7.217, 6.764, 13.41], [6.66, 10.376, 8.562], [6.28, 5.552, 6.398], [3.852, 8.416, 7.366], [5.303, 1.534, 5.31], [3.381, 3.003, 6.158], [5.571, 2.79, 7.736], [1.128, 8.597, 5.498], [0.788, 1.654, 13.155], [5.718, 0.02, 5.757], [2.946, 6.941, 5.407], [2.559, 2.433, 18.649], [9.779, 1.992, 17.522], [6.096, 8.023, 21.942], [5.823, 1.552, 17.791], [0.622, 3.994, 20.11], [6.093, 2.776, 21.944], [8.698, 5.164, 14.976], [7.846, 2.45, 23.754], [7.846, 7.701, 23.755], [4.344, 3.89, 22.237], [3.398, 9.437, 15.288], [4.504, 9.331, 20.178], [9.831, 8.968, 16.106], [9.594, 8.024, 21.939], [0.852, 0.008, 23.702], [7.844, 9.139, 22.229], [7.482, 8.029, 18.156], [4.516, 2.88, 18.626], [2.571, 2.459, 13.405], [9.598, 0.05, 21.748], [4.346, 0.008, 23.701], [2.592, 2.777, 21.944], [9.616, 0.307, 16.506], [0.89, 9.232, 20.027], [4.346, 9.138, 22.23], [2.014, 4.993, 17.457], [0.843, 2.448, 23.762], [3.922, 3.206, 16.724], [3.848, 7.006, 16.939], [6.095, 5.3, 21.752], [2.594, 6.554, 23.334], [0.093, 6.38, 19.369], [2.594, 1.301, 23.329], [7.734, 4.695, 16.631], [9.595, 1.304, 23.33], [2.49, 7.296, 19.231], [2.668, 7.626, 15.552], [0.84, 7.701, 23.756], [0.845, 3.888, 22.236], [9.485, -0.232, 19.69], [2.599, 3.822, 14.834], [2.597, 0.054, 21.742], [9.561, 8.667, 18.343], [2.455, 0.616, 19.558], [4.341, 2.448, 23.758], [4.139, 8.336, 18.458], [6.13, 0.192, 19.484], [9.598, 2.773, 21.943], [7.838, 0.011, 23.699], [8.034, 4.3, 20.152], [0.851, 5.26, 23.706], [0.844, 9.14, 22.229], [9.445, 4.075, 17.906], [2.599, 5.304, 21.75], [2.593, 8.028, 21.947], [9.594, 5.3, 21.752], [7.847, 5.26, 23.707], [6.085, 0.62, 15.251], [6.31, 5.343, 19.611], [6.093, 0.05, 21.743], [4.346, 7.698, 23.755], [6.096, 6.552, 23.334], [8.033, 8.244, 16.276], [7.67, 9.187, 20.041], [9.595, 6.556, 23.331], [5.735, 7.115, 19.085], [4.371, 4.408, 20.009], [6.093, 1.303, 23.327], [7.847, 3.89, 22.234], [4.345, 5.257, 23.711], [8.131, 1.051, 19.056], [4.478, 1.36, 19.938], [1.07, 8.079, 16.967], [4.274, 6.611, 14.361], [5.935, 9.382, 17.95], [6.07, 4.223, 18.01], [0.831, 7.877, 18.763], [2.932, -0.556, 18.136], [9.648, 4.86, 19.513], [8.071, 2.561, 16.495], [4.731, -0.235, 14.52], [2.142, 3.478, 16.633], [2.264, 5.221, 19.516], [3.919, 1.026, 13.606], [7.933, 6.073, 18.327], [5.409, 4.396, 12.138], [0.841, 2.402, 16.385], [6.423, 2.019, 16.178], [5.963, 7.244, 14.511], [4.524, 4.918, 15.61], [6.18, 3.608, 15.412], [5.74, 8.908, 13.995], [9.784, 6.411, 12.896], [1.448, 6.484, 14.488], [0.362, 1.098, 19.069]]}, "run_times": ["melt and quench of 2 cells with the learned potential PET-MAD, 64 runs (167 atoms): 2,345 to 8,513 s each on 4 vCPUs (AMD EPYC, Intel Xeon).", "r²SCAN relaxation, 126 runs (167 atoms): 116 to 744 s each on 16 vCPUs (AMD EPYC, Intel Xeon).", "HSE06 single point, 4 runs (167 atoms): 436 to 985 s each on 16 vCPUs (AMD EPYC, Intel Xeon).", "r²SCAN relaxation (167 atoms): 988 s on 16 vCPUs (Intel Xeon)."]}